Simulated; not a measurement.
{"formula": "ZrMnNi4", "space_group": "F-43m", "property": "magnetic ground state among collinear orders", "method": {"name": "r²SCAN", "program": "dft", "known_error": "On metals of V to Ni other than oxides and halides in our tests, it told rightly whether a magnet has a net moment or is an antiferromagnet in 82 of 96, made strong magnets' net moments 14% too large on average, and gave moments to 13 of 22 that have no magnetic order. Its competing phases and elements may have used one too. Put on one zero, their energies agreed within 0.13 meV per atom in nine of ten, but about one magnetic run in fifty ended in another state."}, "notes": ["The moments are spins alone, and a site's is that within a sphere whose radius is about 0.4 of its atom's shortest bond.", "Moments that are too large can reverse the polarisation's sign, as they do in iron.", "In our tests r²SCAN made most magnetic metals' net moments too large, a few by over half. A weak moment can be several times too large, and even a large one may not be real."], "caution": "Some of these results are doubtful; see the notes after them.", "structure": {"cell": {"a": 6.745}, "sites": [["Zr", "4a", 0, 0, 0], ["Mn", "4c", 0.25, 0.25, 0.25], ["Ni", "16e", 0.6241, 0.6241, 0.6241]], "relaxed_in": "r²SCAN", "starting_structure": "a calculated one from the Alexandria database"}, "values": {"magnetic_order": "ferromagnetic", "kind_of_order_is_decided_in_this_method": true, "net_moment_μB_per_formula_unit": 5.11, "magnetisation_T": 0.78, "site_moments_μB": {"Zr": -0.13, "Mn": 3.98, "Ni": 0.38}, "spin_polarisation_at_fermi_level_percent": -44, "list_of_orders": [{"order": "parallel spins", "energy_meV_per_magnetic_atom": 0}, {"order": "spins opposed in 1/4 of the Mn–Mn pairs at 4.77 Å and half at 6.75 Å", "energy_meV_per_magnetic_atom": 44}, {"order": "spins opposed in half of the Mn–Mn pairs at 4.77 Å and all at 6.75 Å", "energy_meV_per_magnetic_atom": 80}, {"order": "spins opposed in 2/3 of the Mn–Mn pairs at 4.77 Å and 1/3 at 6.75 Å", "energy_meV_per_magnetic_atom": 101}]}, "ground_state": {"method": "r²SCAN", "program": "dft", "energy_above_hull_meV_per_atom": 0}, "notes_on_the_results": {"notes": ["By their coarse meshes of k-points, the list's energies can be several meV off.", "The polarisation is averaged over about 0.1 eV, and is negative since it favours the minority spin.", "This is the lowest state found from six collinear starts. The list's distances and energies, per Mn, are from rougher runs with fewer k-points, on the structure relaxed from parallel spins. With the two compared states relaxed and with the full k-points, the best other state of short period (spins opposed in half of the pairs at 4.77 Å and all at 6.75 Å) lies 80 meV per Mn higher. An order that turns over less often, as with two layers up and two down, or unevenly, as with one spin in four, lies closer to parallel spins, at +42 meV per Mn with the full k-points, but isn't counted as the best other state. The list leaves out further states, from +105 up."]}}